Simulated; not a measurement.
{"material": "amorphous Si₅₀La₃₁Zr₁₉ oxynitride with 39% N", "family": "silicate glasses and oxynitrides", "design": {"base": "Si", "second": "Zr", "second_percent": 19, "third": "La", "third_percent": 31, "fourth": null, "fourth_percent": 0, "nitrogen": 39}, "nominal_atomic_percent": {"La": 12.19, "N": 23.67, "O": 37.02, "Si": 19.65, "Zr": 7.47}, "method": "One cell of this glass, which learned potentials quenched from the melt and DFT then relaxed. One cell's values scatter about the glass's. Springs kept the hot anions from pairing. So fast a quench leaves more disorder than a real glass has, and the composition may really crystallise or unmix. VASP then calculated the cells in r²SCAN+rVV10 at one k-point, without spin. A learned potential proposes how the ions follow a strain or a field, and directions in which it slides are pinned. That can leave one cell's modulus a fifth too high. The moduli are Voigt's averages, an upper bound. Neighbours are counted within 1.32 times the cation's usual distance to its three nearest anions, and their means are over the cations. The mean bond length averages each kind of bond's median. The formation energy is from the elements' crystals and molecules, with no correction. The electrons' responses are plain r²SCAN's. The spectrum is of independent electrons on a finer mesh, with the empty bands raised by HSE06's shift. Tauc's line is fitted where α is 30,000 to 200,000 per cm, and no gap is given where it ends well below the cells' lowest transitions. The index is at 633 nm, from ε∞ in a finite field, with that spectrum's dispersion.", "check_against_measurements": {"summary": "Against measurements on dense films and bulk glasses of oxides and oxynitrides, this method's mean error, and its root-mean-square error in a change, were: density 1% low and 5% (45 cases); Young's modulus 18% low and 21% (29 cases); index 1% high and 3% (34 cases); dielectric constant κ 3% low and 37% (76 cases); Tauc gap 13% low and 23% (31 cases, and 1 with no value). Over amorphous materials of all sorts, they were 1% high and 2% for 50 bond lengths, and 1% high and 13% for 53 coordination numbers. No formation energy or thermal conductivity was compared.", "properties": {"density": {"bar": "met", "least_change_taken_as_resolved": "12%"}, "Young's modulus": {"bar": "missed, with an error in a change of 21% (23% among films), against a bar of 11% and 64% for predicting no change", "least_change_taken_as_resolved": "26%"}, "refractive index": {"bar": "missed, with an error in a change of 4.1% among films, against a bar of 3.5% and 19% for predicting no change", "least_change_taken_as_resolved": "7%"}, "dielectric constant κ": {"bar": "missed, with an error in a change of 37% (45% among films), against a bar of 15% and 90% for predicting no change", "least_change_taken_as_resolved": "57%"}, "Tauc gap": {"bar": "missed, with an error in a change of 23%, against a bar of 9% and 39% for predicting no change", "least_change_taken_as_resolved": "26%"}, "mean bond length": {"bar": "missed, with an error in a change of 2.7% among films, against a bar of 2% and 22% for predicting no change", "least_change_taken_as_resolved": "4%"}, "mean coordination number": {"bar": "missed, with an error in a change of 13% (15% among films), against a bar of 10% and 69% for predicting no change", "least_change_taken_as_resolved": "17%"}}}, "known_limit": "In the comparison with measurements, five of nine films with much La or Zr had a calculated κ of 1.6 to 1.8 times the measured one, though two of LaLuO₃ had a third too little. So a rise in κ that comes from adding either may not be real.", "atoms_in_the_cell": {"La": 12, "N": 24, "O": 36, "Si": 20, "Zr": 7}, "density_g_per_cm3": 4.773, "youngs_modulus_gpa": 104.001, "mean_coordination": 5.333, "mean_bond_length_angstrom": 2.134, "formation_energy_ev_per_atom": -2.563, "bulk_modulus_gpa": 83.396, "shear_modulus_gpa": 40.243, "failures": [], "structure_from_the_learned_potential": {"cubic_cell_side_angstrom": 10.962, "positions_angstrom": {"La": [[5.298, 1.646, 6.193], [7.095, 6.185, 8.348], [5.157, 5.698, 5.41], [10.733, 8.969, 2.867], [9.1, 4.582, 5.673], [0.024, 0.067, 10.007], [9.774, 5.34, 1.341], [6.603, 9.858, 9.368], [1.809, 9.898, 5.762], [3.695, 9.751, 2.269], [8.485, 2.838, 9.11], [3.514, 0.827, 9.722]], "N": [[8.456, 8.42, 8.603], [0.692, 6.793, 1.126], [8.055, 8.92, 3.212], [5.154, 7.808, 9.371], [10.926, 2.244, 8.501], [6.963, 5.201, 1.392], [9.221, 0.852, 3.937], [10.709, 8.701, 10.28], [2.496, 2.63, 3.876], [4.364, 4.633, 0.509], [4.191, 1.074, 1.515], [5.653, 7.919, 6.692], [0.514, 1.616, 5.703], [6.246, 2.779, 1.294], [4.418, 5.761, 7.799], [7.495, 10.088, 6.138], [10.771, 2.597, 3.153], [7.06, 10.883, 1.512], [2.301, 7.775, 9.975], [2.446, 3.774, 6.369], [1.771, 3.911, 1.63], [2.617, 6.39, 5.369], [1.511, 4.643, 9.454], [5.266, 4.245, 3.377]], "O": [[1.609, 1.973, 10.453], [4.452, 7.571, 3.778], [6.674, 4.237, 9.759], [1.731, 10.12, 8.523], [8.552, 7.357, 5.623], [9.871, 10.631, 1.286], [7.006, 4.693, 6.499], [3.054, 5.919, 2.709], [9.456, 6.662, 3.274], [0.309, 5.351, 6.662], [4.293, 2.545, 8.344], [9.194, 4.976, 8.058], [0.52, 7.723, 7.85], [0.758, 4.702, 4.265], [4.151, 9.742, 10.784], [8.105, 8.596, 0.333], [5.211, 10.164, 4.887], [10.678, 9.194, 5.318], [0.985, 10.945, 3.66], [8.173, 3.559, 3.332], [8.789, 2.049, 1.375], [3.079, 1.057, 6.042], [5.261, 10.558, 7.51], [9.303, 6.429, 10.204], [2.057, 8.456, 3.662], [3.802, 7.366, 0.923], [10.263, 3.695, 10.541], [5.882, 8.38, 1.658], [1.588, 9.469, 1.064], [3.074, 8.294, 7.497], [10.082, 10.93, 7.449], [8.984, 2.362, 6.749], [8.565, 0.587, 10.199], [6.41, 1.562, 4.273], [6.837, 6.479, 3.796], [5.832, 0.999, 10.284]], "Si": [[6.704, 3.902, 2.566], [1.062, 8.163, 0.216], [8.588, 0.506, 0.869], [9.142, 2.254, 2.949], [9.188, 8.074, 10.091], [5.789, 1.157, 0.957], [4.475, 7.461, 7.826], [3.943, 8.154, 10.466], [2.158, 2.3, 5.527], [7.302, 9.095, 1.703], [10.388, 1.551, 7.065], [8.167, 7.364, 4.008], [6.011, 4.238, 0.27], [0.66, 3.136, 9.777], [1.596, 5.132, 5.651], [1.793, 8.487, 8.52], [2.886, 7.059, 3.886], [1.233, 3.53, 3.167], [5.835, 9.534, 6.272], [10.925, 1.143, 4.122]], "Zr": [[7.382, 10.832, 4.202], [3.278, 4.224, 8.257], [5.226, 6.355, 2.174], [9.207, 9.098, 6.722], [2.386, 5.554, 0.672], [10.888, 5.858, 8.622], [3.846, 3.091, 2.198]]}}, "structure_relaxed_by_dft": {"cubic_cell_side_angstrom": 10.955, "positions_angstrom": {"La": [[5.298, 1.784, 5.985], [7.071, 6.16, 8.368], [5.172, 5.746, 5.405], [10.71, 8.95, 2.857], [9.115, 4.592, 5.696], [0.088, 0.092, 10.07], [9.73, 5.262, 1.351], [6.603, 9.852, 9.429], [1.743, 9.878, 5.754], [3.617, 9.749, 2.228], [8.505, 2.839, 9.098], [3.603, 0.758, 9.243]], "N": [[8.394, 8.363, 8.616], [0.664, 6.74, 1.086], [8.041, 8.899, 3.214], [5.139, 7.838, 9.359], [10.885, 2.208, 8.499], [6.934, 5.173, 1.433], [9.241, 0.816, 3.942], [10.692, 8.665, 10.197], [2.511, 2.59, 3.975], [4.35, 4.638, 0.48], [4.226, 1.021, 1.713], [5.636, 7.983, 6.675], [0.503, 1.574, 5.724], [6.198, 2.767, 1.315], [4.404, 5.81, 7.79], [7.522, 10.092, 6.149], [10.779, 2.576, 3.162], [7.056, 10.853, 1.478], [2.268, 7.779, 9.919], [2.421, 3.772, 6.456], [1.808, 3.857, 1.687], [2.633, 6.379, 5.383], [1.473, 4.689, 9.405], [5.247, 4.211, 3.437]], "O": [[1.832, 2.027, 10.199], [4.434, 7.588, 3.765], [6.69, 4.235, 9.788], [1.707, 10.156, 8.499], [8.528, 7.317, 5.62], [9.87, 10.626, 1.275], [6.993, 4.672, 6.484], [3.043, 5.931, 2.707], [9.426, 6.623, 3.26], [0.31, 5.4, 6.679], [4.486, 2.634, 8.19], [9.204, 4.993, 8.076], [0.497, 7.816, 7.739], [0.769, 4.663, 4.319], [4.07, 9.779, 10.727], [8.119, 8.579, 0.353], [5.238, 10.286, 4.923], [10.62, 9.196, 5.267], [1.019, 10.923, 3.641], [8.206, 3.588, 3.34], [8.75, 2.039, 1.414], [3.05, 1.056, 6.23], [5.291, 10.643, 7.543], [9.266, 6.394, 10.239], [2.022, 8.439, 3.678], [3.767, 7.373, 0.894], [10.321, 3.555, 10.594], [5.867, 8.368, 1.621], [1.515, 9.427, 1.043], [3.069, 8.35, 7.473], [10.072, 10.865, 7.458], [8.953, 2.319, 6.754], [8.582, 0.596, 10.181], [6.53, 1.602, 4.15], [6.796, 6.499, 3.777], [5.762, 0.994, 10.305]], "Si": [[6.687, 3.869, 2.612], [1.024, 8.114, 0.179], [8.576, 0.51, 0.863], [9.14, 2.241, 2.985], [9.16, 8.038, 10.094], [5.744, 1.127, 0.989], [4.472, 7.516, 7.808], [3.904, 8.177, 10.437], [2.136, 2.285, 5.632], [7.288, 9.09, 1.703], [10.357, 1.495, 7.074], [8.149, 7.343, 4.002], [6.0, 4.22, 0.295], [0.705, 3.138, 9.698], [1.608, 5.128, 5.697], [1.764, 8.521, 8.483], [2.87, 7.054, 3.9], [1.257, 3.492, 3.227], [5.852, 9.609, 6.304], [10.94, 1.119, 4.123]], "Zr": [[7.407, 10.797, 4.21], [3.352, 4.244, 8.32], [5.202, 6.388, 2.162], [9.207, 9.05, 6.742], [2.369, 5.5, 0.704], [10.886, 5.947, 8.614], [3.857, 3.031, 2.248]]}}, "run_times": ["melt and quench on the learned potential PET-MAD-S 1.6 (with VASP's single points, to correct its pressure), 6 runs (99 to 102 atoms): 6,802 to 8,093 s each on 4 vCPUs (AMD EPYC).", "r²SCAN+rVV10 relaxation in VASP, 6 runs (99 to 102 atoms): 536 to 2,430 s each on 16 vCPUs (AMD EPYC, Intel Xeon).", "r²SCAN response to a field in VASP, 4 runs (99 to 102 atoms): 3,069 to 4,189 s each on 16 vCPUs (AMD EPYC).", "r²SCAN+rVV10 force constants in VASP, 4 runs (99 to 102 atoms): 685 to 1,166 s each on 16 vCPUs (AMD EPYC).", "r²SCAN+rVV10 elastic constants in VASP, 6 runs (99 to 102 atoms): 1,191 to 1,604 s each on 16 vCPUs (AMD EPYC).", "HSE06 levels in VASP, 4 runs (99 to 102 atoms): 311 to 809 s each on 16 vCPUs (AMD EPYC).", "r²SCAN optical spectrum in VASP, 4 runs (99 to 102 atoms): 1,059 to 1,163 s each on 16 vCPUs (AMD EPYC)."]}